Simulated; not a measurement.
{"formula": "CuAlGeTe4", "space_group": "I-4", "property": "relaxed structure and formation energy", "method": {"name": "r²SCAN+rVV10", "program": "dft", "known_error": "On compounds with a large volume per atom in our tests, it missed measured formation enthalpies by 0.06 eV per atom and volumes by 1.7% on average. Its competing phases and elements may have used any of our builds. Put on one zero, their energies agreed within 0.13 meV per atom in nine of ten, but about one magnetic run in fifty ended in another state."}, "notes": ["A learned potential took the relaxation's first steps, and DFT finished it. No distortion of lower symmetry was looked for, except any that an order of spins or orbitals brings, so the crystal may be unstable against one.", "The values with spin–orbit coupling rest on a further run, with no atom moved. All the others leave it out.", "The hull is built from a list of measured and predicted phases of these elements, in the same method. Most of those were relaxed by a learned potential and then loosely by DFT, which in a few left the potential's cell as it was.", "In our tests the cohesive energies of 22 transition metals missed by 0.4 eV per atom on average, and a compound carries its elements' errors in proportion.", "The formation energy is relative to fcc Cu, fcc Al, diamond Ge and trigonal Te.", "Our list of phases has no other structure of this formula, so none was compared.", "r²SCAN+rVV10 puts Cu's and Ag's filled d levels too high, so such a compound's gap is typically 0.6 to 1.1 eV too narrow, and can close.", "With spin–orbit coupling a gap in r²SCAN+rVV10 is usually too narrow, so it needn't be nearer the real one than the gap without."], "caution": "Some of these results are doubtful; see the notes after them.", "structure": {"cell": {"a": 5.917, "c": 11.634}, "sites": [["Cu", "2a", 0, 0, 0], ["Al", "2c", 0, 0.5, 0.25], ["Ge", "2b", 0, 0, 0.5], ["Te", "8g", 0.2287, 0.2659, 0.8679]], "relaxed_in": "r²SCAN+rVV10", "before_relaxation": {"source": "a calculated one, made by putting other elements into a structure from the Materials Project or the Crystallography Open Database and relaxing it with the learned potential PET-OMat", "space_group": "I-4", "cell": {"a": 6.007, "c": 11.74}, "sites": [["Cu", "2a", 0, 0, 0], ["Al", "2c", 0, 0.5, 0.25], ["Ge", "2b", 0, 0, 0.5], ["Te", "8g", 0.229, 0.2651, 0.8672]]}}, "values": {"formation_energy_eV_per_atom": -0.252, "energy_above_hull_meV_per_atom": 0, "cohesive_energy_eV_per_atom": 3.39, "band_gap_eV": 0.34, "gap_is_direct": false, "least_direct_gap_eV": 0.84, "density_g_per_cm3": 5.49, "volume_Å3_per_atom": 29.09, "magnetic_order": "none", "formation_energy_with_spin_orbit_eV_per_atom": -0.245, "band_gap_with_spin_orbit_eV": 0.14, "least_direct_gap_with_spin_orbit_eV": 0.62, "dimensions_of_bonding": 3, "is_polar": false, "nearest_neighbours_Å": {"Cu–Te": 2.58, "Ge–Te": 2.62, "Al–Te": 2.63}, "neighbours": {"Cu": "4 Te at 2.58 Å [CuTe₄ tetrahedron]", "Al": "4 Te at 2.63 Å [AlTe₄ tetrahedron, angles 106 to 117°]", "Ge": "4 Te at 2.62 Å [GeTe₄ tetrahedron]", "Te": "1 Cu at 2.58 Å, 1 Ge at 2.62 Å and 1 Al at 2.63 Å"}, "lowest_mixture_of_other_formulas": [{"formula": "AlGeTe3", "space_group": "P-31m", "share_of_atoms": 0.5, "formation_energy_eV_per_atom": -0.295, "structure_is_by_analogy": true}, {"formula": "Cu3GeTe4", "space_group": "I-42m", "share_of_atoms": 0.343, "formation_energy_eV_per_atom": -0.117, "structure_is_by_analogy": true}, {"formula": "Al2Te5", "space_group": "C2/m", "share_of_atoms": 0.1, "formation_energy_eV_per_atom": -0.384, "structure_is_from": "the Materials Project"}, {"formula": "CuAlTe2", "space_group": "I-42d", "share_of_atoms": 0.057, "formation_energy_eV_per_atom": -0.398, "structure_is_from": "the Materials Project"}], "energy_above_that_mixture_meV_per_atom": -3}, "notes_on_the_results": {"notes": ["With a gap as narrow as this crystal's, r²SCAN+rVV10 can put the wrong valley lowest, as it does in Ge.", "Through its 4 Te, Cu shares corners with 4 Al and 4 Ge. Through its 4 Te, Al shares corners with 4 Cu and 4 Ge. Through its 4 Te, Ge shares corners with 4 Cu and 4 Al.", "The relaxed crystal is itself among the listed phases, one built by analogy with a form of CuAlGeSe₄.", "No moments survive from a start with parallel spins.", "The band gap is indirect, from Γ to the zone-boundary point k = (0, 0, 1). The least direct gap lies at Γ. Here k is in the reciprocal axes of the conventional cell."]}, "run_times": {"relaxation_and_ground_state": ["r²SCAN+rVV10 single point, 4 runs (7 atoms): from 8 s (75 k-points) to 26 s (256 k-points) on 4 vCPUs, summing to 67 s.", "r²SCAN+rVV10 relaxation (7 atoms, 5×5×5 k-mesh, 6 steps): 16 s on 4 vCPUs (AMD EPYC).", "r²SCAN+rVV10 single point with band energies, 2 runs (7 atoms, 128 k-points): 11 s (bands at 6 k-points) and 17 s (bands at 97 k-points) on 4 vCPUs.", "r²SCAN+rVV10+SOC single point with band energies (7 atoms, 75 k-points, bands at 9 k-points): 24 s on 4 vCPUs (Intel Xeon Platinum 8488C).", "r²SCAN+rVV10+SOC single point with band energies (7 atoms, 75 k-points, with a search for the band edges over many further k-points): 4 s on one H100 GPU.", "Together these used 9.0 vCPU-minutes and 4 s of an H100."]}}